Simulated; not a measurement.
{"formula": "YSc2GaN", "space_group": "P4/mmm", "property": "relaxed structure and formation energy", "method": {"name": "r²SCAN", "program": "dft", "known_error": "On compounds other than oxides and halides in our tests, it missed measured formation enthalpies by 0.06 eV per atom and volumes by 1.6% on average. Its competing phases and elements may have used any of our builds. Put on one zero, their energies agreed within 0.13 meV per atom in nine of ten, but about one magnetic run in fifty ended in another state."}, "notes": ["A learned potential took the relaxation's first steps, and DFT finished it. No distortion of lower symmetry was looked for, except any that an order of spins or orbitals brings, so the crystal may be unstable against one.", "The hull is built from a list of measured and predicted phases of these elements, in the same method. Most of those were relaxed by a learned potential and then loosely by DFT, which in a few left the potential's cell as it was.", "In our tests the cohesive energies of 22 transition metals missed by 0.4 eV per atom on average, and a compound carries its elements' errors in proportion.", "The states at the Fermi level are averaged over about 0.1 eV.", "Our list of phases has no other structure of this formula, so none was compared."], "values": {"formation_energy_eV_per_atom": -1.205, "energy_above_hull_meV_per_atom": 39, "cohesive_energy_eV_per_atom": 5.17, "band_gap_eV": 0.0, "states_at_fermi_level_per_eV_per_atom": 0.44, "unenhanced_sommerfeld_coefficient_mJ_per_K2_per_mol_of_atoms": 1.04, "density_g_per_cm3": 4.78, "volume_Å3_per_atom": 18.24, "magnetic_order": "none", "dimensions_of_bonding": 3, "is_polar": false, "nearest_neighbours_Å": {"Sc–N": 2.21, "Y–N": 2.34, "Y–Ga": 3.12}, "neighbours": {"Y": "2 N at 2.34 Å (180° apart), 4 Ga at 3.12 Å and 8 Sc at 3.22 Å", "Sc": "2 N at 2.21 Å (180° apart), 4 Sc at 3.12 Å, 4 Y at 3.22 Å and 4 Ga at 3.22 Å", "Ga": "4 Y at 3.12 Å and 8 Sc at 3.22 Å [cuboctahedron]", "N": "4 Sc at 2.21 Å and 2 Y at 2.34 Å [NSc₄Y₂ octahedron]"}, "lowest_mixture_of_other_formulas": [{"formula": "Sc3GaN", "space_group": "Pm-3m", "share_of_atoms": 0.5, "formation_energy_eV_per_atom": -1.288, "structure_is_by_analogy": true}, {"formula": "Y3Ga2", "space_group": "I4/mcm", "share_of_atoms": 0.25, "formation_energy_eV_per_atom": -0.653, "structure_is_from": "the Materials Project"}, {"formula": "ScN", "space_group": "Fm-3m", "share_of_atoms": 0.2, "formation_energy_eV_per_atom": -2.18, "structure_is_from": "the Materials Project"}, {"formula": "Y", "share_of_atoms": 0.05}], "energy_above_that_mixture_meV_per_atom": 39}, "structure": {"cell": {"a": 4.41, "c": 4.689}, "sites": [["Y", "1a", 0, 0, 0], ["Sc", "2e", 0, 0.5, 0.5], ["Ga", "1c", 0.5, 0.5, 0], ["N", "1b", 0, 0, 0.5]], "relaxed_in": "r²SCAN", "before_relaxation": {"source": "a calculated one from the Alexandria database", "space_group": "P4/mmm", "cell": {"a": 4.429, "c": 4.721}, "sites": [["Y", "1a", 0, 0, 0], ["Sc", "2e", 0, 0.5, 0.5], ["Ga", "1c", 0.5, 0.5, 0], ["N", "1b", 0, 0, 0.5]]}}, "notes_on_the_results": {"notes": ["The formation energy is relative to hcp Y (ferromagnetic in r²SCAN, unlike the real metal; the moments lower that metal by about 40 meV per Y atom), hcp Sc (ferromagnetic in r²SCAN, unlike the real metal; the moments lower that metal by about 40 meV per Sc atom), α-Ga and N₂ molecules.", "No lower state came from starting with parallel or opposed spins."]}, "run_times": {"relaxation_and_ground_state": ["The learned potential PET-MAD, first guess at the structure, which DFT may not use (5 atoms): 12 s on 4 vCPUs (AMD EPYC).", "r²SCAN single point, 13 runs: from 5 s (5 atoms, 392 k-points, light settings) to 16 s (10 atoms, 200 k-points, spin-polarised, light settings) on 4 vCPUs (AMD EPYC), summing to 2.2 min.", "r²SCAN relaxation (5 atoms, 392 k-points, 4 steps): 13 s on 4 vCPUs (AMD EPYC).", "r²SCAN single point with band energies (5 atoms, 490 k-points, bands at 228 k-points): 10 s on 4 vCPUs (AMD EPYC).", "Together these used 11 vCPU-minutes."]}}